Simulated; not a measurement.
{"formula": "Sc2Pt2CuZn", "space_group": "Ibam", "property": "relaxed structure and formation energy", "method": {"name": "r²SCAN", "program": "our DFT code", "known_error": "On alloys and other crystals with few anions or none in our tests, it missed measured formation enthalpies by 0.05 eV per atom and volumes by 1.5% on average. Its competing phases and elements may have used any of our builds. Put on one zero, their energies agreed within 0.13 meV per atom in nine of ten, but about one magnetic run in fifty ended in another state."}, "notes": ["A learned potential took the relaxation's first steps, and DFT finished it. No distortion of lower symmetry was looked for, except any that an order of spins or orbitals brings, so the crystal may be unstable against one.", "The values with spin–orbit coupling rest on a further run, with no atom moved. All the others leave it out. In our tests on six compounds, our DFT code and VASP differed by 0.01 eV per atom on average in the coupling's effect on the formation energy.", "The hull is built from a list of measured and predicted phases of these elements, in the same method. Most of those were relaxed by a learned potential and then loosely by DFT, which in a few left the potential's cell as it was.", "In our tests the cohesive energies of 22 transition metals missed by 0.4 eV per atom on average, and a compound carries its elements' errors in proportion.", "The states at the Fermi level are averaged over about 0.1 eV.", "The formation energy is relative to hcp Sc (ferromagnetic in r²SCAN, unlike the real metal; the moments lower that metal by about 40 meV per Sc atom), fcc Pt, fcc Cu and hcp Zn.", "Our list of phases has no other structure of this formula, so none was compared."], "structure": {"cell": {"a": 5.395, "b": 13.92, "c": 5.427}, "sites": [["Sc", "8j", 0.2435, 0.1751, 0], ["Pt", "8j", 0.2461, 0.371, 0], ["Cu", "4a", 0, 0, 0.25], ["Zn", "4b", 0.5, 0, 0.25]], "relaxed_in": "r²SCAN", "before_relaxation": {"source": "a calculated one from the Alexandria database", "space_group": "Ibam", "cell": {"a": 5.43, "b": 14.119, "c": 5.449}, "sites": [["Sc", "8j", 0.2412, 0.1754, 0], ["Pt", "8j", 0.2443, 0.3691, 0], ["Cu", "4a", 0, 0, 0.25], ["Zn", "4b", 0.5, 0, 0.25]]}}, "values": {"formation_energy_eV_per_atom": -0.891, "energy_above_hull_meV_per_atom": 56, "cohesive_energy_eV_per_atom": 5.02, "band_gap_eV": 0.0, "states_at_fermi_level_per_eV_per_atom": 0.51, "unenhanced_sommerfeld_coefficient_mJ_per_K2_per_mol_of_atoms": 1.19, "density_g_per_cm3": 9.93, "volume_Å3_per_atom": 16.98, "magnetic_order": "none", "formation_energy_with_spin_orbit_eV_per_atom": -0.874, "band_gap_with_spin_orbit_eV": 0.0, "states_at_fermi_level_with_spin_orbit_per_eV_per_atom": 0.54, "dimensions_of_bonding": 3, "is_polar": false, "nearest_neighbours_Å": {"Pt–Zn": 2.61, "Pt–Cu": 2.64, "Sc–Pt": 2.73}, "neighbours": {"Sc": "5 Pt (1 at 2.73, 1 at 2.76 and 3 at 2.79 Å), 2 Cu at 3.08 Å, 2 Zn at 3.11 Å and 4 Sc (2 at 3.41 and 2 at 3.42 Å)", "Pt": "2 Zn at 2.61 Å, 2 Cu at 2.64 Å and 5 Sc (1 at 2.73, 1 at 2.76 and 3 at 2.79 Å)", "Cu": "4 Pt at 2.64 Å, 2 Zn at 2.70 Å, 2 Cu at 2.71 Å and 4 Sc at 3.08 Å [cuboctahedron]", "Zn": "4 Pt at 2.61 Å, 2 Cu at 2.70 Å, 2 Zn at 2.71 Å and 4 Sc at 3.11 Å [cuboctahedron]"}, "shortest_distances_of_other_pairs_Å": {"Pt–Pt": 3.8}, "lowest_mixture_of_other_formulas": [{"formula": "ScPtZn", "space_group": "Cmcm", "share_of_atoms": 0.5, "formation_energy_eV_per_atom": -1.015, "structure_is_from": "the Materials Project"}, {"formula": "ScPt", "space_group": "Cmcm", "share_of_atoms": 0.333, "formation_energy_eV_per_atom": -1.32, "structure_is_from": "OQMD"}, {"formula": "Cu", "share_of_atoms": 0.167}], "energy_above_that_mixture_meV_per_atom": 56}, "notes_on_the_results": {"notes": ["The ScPt in the mixture lies 15 meV per atom below a measured form, which is in space group Pm-3m (COD 1523662).", "No lower state came from starting with parallel or opposed spins."]}, "run_times": {"relaxation_and_ground_state": ["The learned potential PET-MAD, first guess at the structure, which DFT may not use (12 atoms): 13 s on 4 vCPUs (Intel Xeon).", "Our DFT code, r²SCAN single point, 7 runs (12 atoms): from 11 s (160 k-points, light settings) to 30 s (160 k-points, spin-polarised, light settings) on 4 vCPUs (AMD EPYC), summing to 2.3 min.", "Our DFT code, r²SCAN single point, 4 runs: from 10 s (12 atoms, 160 k-points, spin-polarised, light settings) to 22 s (24 atoms, 80 k-points, spin-polarised, light settings) on 16 vCPUs (AMD EPYC), summing to 61 s.", "Our DFT code, r²SCAN relaxation, 2 runs (12 atoms): 14 s (200 k-points, 7 steps) and 22 s (480 k-points, 5 steps) on 16 vCPUs (AMD EPYC).", "Our DFT code, r²SCAN single point with band energies (12 atoms, 200 k-points, bands at 184 k-points): 16 s on 16 vCPUs (AMD EPYC).", "Our DFT code, r²SCAN single point with density of states (12 atoms, 128 k-points, 1,024-point k-mesh for the density of states): 12 s on 16 vCPUs (AMD EPYC).", "Our DFT code, r²SCAN+SOC single point with density of states (12 atoms, 128 k-points, 1,024-point k-mesh for the density of states): 48 s on 16 vCPUs (AMD EPYC).", "Together these used 56 vCPU-minutes."]}}